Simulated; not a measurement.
{"formula": "PdAsO4", "space_group": "C2/c", "property": "altermagnetism and spin splitting", "method": {"name": "r²SCAN", "program": "dft", "known_error": "Its classing of a given order agreed with a second analysis for all 137 antiferromagnets in our tests, so it is as sure as the calculated order and structure."}, "notes": ["These values belong to the calculated collinear order, which may well not be the real one, and another order would have others.", "The remaining notes are on the crystal's structure and ground state.", "r²SCAN can choose the wrong magnetic order, or give one to a crystal that really has none."], "caution": "The crystal's structure or ground state is in some doubt; see the notes after the results.", "values": {"is_altermagnet": false, "largest_spin_moment_within_a_sphere_μB": 0.45, "best_other_order_less_best_altermagnet_meV_per_magnetic_atom": -2.5}, "structure": {"cell": {"a": 8.072, "b": 5.688, "c": 7.819, "beta": 96.58}, "sites": [["Pd", "4c", 0.25, 0.25, 0], ["As", "4e", 0, 0.0705, 0.25], ["O", "8f", 0.021, 0.2355, 0.0746], ["O", "8f", 0.1755, 0.1034, 0.7837]], "relaxed_in": "r²SCAN", "starting_structure": "a calculated one from the Alexandria database"}, "ground_state": {"method": "r²SCAN", "program": "dft", "energy_above_hull_meV_per_atom": 116, "magnetic_order": "antiferromagnetic"}, "notes_on_the_results": {"notes": ["In the calculated order, spins are parallel out to 4.83 Å, and opposed in all of the Pd–Pd pairs at 4.94 Å and in all at 5.29 Å. The real crystal's pattern can be another.", "It isn't an altermagnet, since a translation takes one spin's atoms to the other's, which makes the two spins' bands the same at every k-point. Of the orders that were searched, the best altermagnet lies 2.5 meV per Pd higher. That compares the best order of each sort on the structure and k-points of the search's rougher runs, and so leaves out what each gains by relaxing.", "The remaining notes are on the crystal's structure and ground state.", "Without a U, the gap in r²SCAN of a compound with moments on an open d shell can be several times too narrow."]}}